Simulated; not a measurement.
{"formula": "Y2NbCo2", "space_group": "Immm", "property": "altermagnetism and spin splitting", "method": {"name": "r²SCAN", "program": "dft", "known_error": "Its classing of a given order agreed with a second analysis for all 137 antiferromagnets in our tests, so it is as sure as the calculated order and structure."}, "notes": ["The remaining notes are on the crystal's structure and ground state.", "r²SCAN puts the magnetic metals Cr, Fe and Co too low in energy beside many of their compounds, so one that has been made can seem unstable, most of all where that element is among its competing phases.", "r²SCAN can give a metal moments that are too large, or that the real one lacks, and can choose the wrong order."], "structure": {"cell": {"a": 3.91, "b": 5.41, "c": 9.203}, "sites": [["Y", "4i", 0, 0, 0.2963], ["Nb", "2b", 0, 0.5, 0.5], ["Co", "4g", 0, 0.2822, 0]], "relaxed_in": "r²SCAN", "starting_structure": "a calculated one from the Alexandria database"}, "values": {"is_altermagnet": false, "largest_spin_moment_within_a_sphere_μB": 0.91}, "ground_state": {"method": "r²SCAN", "program": "dft", "energy_above_hull_meV_per_atom": 64, "magnetic_order": "antiferromagnetic"}, "notes_on_the_results": {"notes": ["In the calculated order, spins are parallel out to 3.05 Å, and opposed in all of the Co–Co pairs at 3.91 Å and in all at 4.57 Å. The real crystal's pattern can be another.", "It isn't an altermagnet, since a translation takes one spin's atoms to the other's, which makes the two spins' bands the same at every k-point. None of the orders that were searched is one."]}}